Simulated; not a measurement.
{"formula": "ScWN3", "space_group": "P2_1/m", "property": "spin–orbit splittings at the band edges", "method": {"name": "r²SCAN with spin–orbit coupling", "program": "dft", "known_error": "In our tests on 11 semiconductors with no atom heavier than tellurium, r²SCAN's split-off energies were typically 5% under the measured ones (in Carrier and Wei, arXiv:cond-mat/0403409), while its gaps are usually too narrow, and its spin splittings have had only one test against measurement (Sakano et al., arXiv:1205.3005)."}, "notes": ["The bands, and so the gap, were made self-consistent with spin–orbit coupling, with no atom moved.", "The crystal has an inversion, which with time reversal keeps every level twofold, so no band's spins are split.", "Coordinates of k are in the reciprocal axes of the conventional cell.", "The remaining notes are on the crystal's structure and ground state.", "The gap in r²SCAN is typically 20 to 30% too narrow, by our tests."], "values": {"r²SCAN_gap_without_the_coupling_eV": 1.84, "r²SCAN_gap_with_the_coupling_eV": 1.85, "valence_top_at": "near k = (0.49, 0.14, −0.11)", "conduction_bottom_at": "Γ", "valence_spin_splitting_meV": 0, "valence_spin_splitting_coefficient_α_eV_Å": 0, "conduction_spin_splitting_meV": 0, "conduction_spin_splitting_coefficient_α_eV_Å": 0}, "structure": {"cell": {"a": 5.319, "b": 3.466, "c": 7.907, "beta": 107.91}, "sites": [["Sc", "2e", 0.0291, 0.25, 0.3276], ["W", "2e", 0.4823, 0.25, 0.8165], ["N", "2e", 0.2062, 0.25, 0.606], ["N", "2e", 0.6291, 0.25, 0.1129], ["N", "2e", 0.783, 0.25, 0.759]], "relaxed_in": "r²SCAN", "starting_structure": "a calculated one from the Open Quantum Materials Database"}, "ground_state": {"method": "r²SCAN", "program": "dft", "energy_above_hull_meV_per_atom": 4, "magnetic_order": "none"}, "notes_on_the_results": {"notes": ["Without the coupling, neither edge is a threefold level that lies clear of the other bands, so no split-off energy is given."]}, "run_times": {"this_property": ["r²SCAN+SOC single point with band energies (10 atoms, 72 k-points, with a search for the band edges over many further k-points): 9 s on 16 vCPUs (AMD EPYC)."]}}